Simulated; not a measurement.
{"formula": "Ba2Mg15In2", "space_group": "R-3m", "property": "plasma frequency and Fermi velocity", "method": {"name": "r²SCAN", "program": "The DFT code and BoltzTraP2 26.3.1", "known_error": "In our tests on 28 metals, its plasma frequencies missed the measured ones by 13% in the median and were mostly too high, most of all in the magnets Fe and FeSn, at 1.7 and 2.6 times the measured."}, "notes": ["BoltzTraP2 interpolated the bands from 1008 irreducible k-points. The sums over the Fermi surface are at 300 K, without spin–orbit coupling. The plasma frequency is Drude's, unscreened. All electrons are taken to have one mean free path λ, which isn't calculated. Correlations that make electrons heavier are left out."], "structure": {"cell": {"a": 10.566, "c": 15.468}, "sites": [["Ba", "6c", 0, 0, 0.3338], ["Mg", "9d", 0.5, 0, 0.5], ["Mg", "18f", 0.2932, 0, 0], ["Mg", "18h", 0.1669, 0.8331, 0.4892], ["In", "6c", 0, 0, 0.0981]], "relaxed_in": "r²SCAN", "starting_structure": "a calculated one from the Alexandria database"}, "values": {"plasma_frequency_eV": 2.92, "rms_fermi_velocity_1e5_m_per_s": 5.19, "resistivity_times_mean_free_path_1e-16_ohm_m2": 32.3, "lowest_plasma_frequency_eV": 2.74, "highest_plasma_frequency_eV": 3.26, "resistivity_times_mean_free_path_along_best_axis_1e-16_ohm_m2": 27.1, "resistivity_times_mean_free_path_along_worst_axis_1e-16_ohm_m2": 35.8}, "ground_state": {"method": "r²SCAN", "program": "dft", "energy_above_hull_meV_per_atom": 18, "magnetic_order": "none"}, "notes_on_the_results": {"notes": ["The plasma frequency is 2.74 eV in the ab plane and 3.26 along c, with a root mean square of 2.92. On their own k-mesh, these sums have 0.32 states per eV and atom at the Fermi level.", "The resistivity times λ is 35.8 × 10⁻¹⁶ Ω m² in the ab plane and 27.1 along c, with a harmonic mean of 32.3."]}, "run_times": {"this_property": ["r²SCAN single point with band energies, 9 runs (19 atoms, 108 k-points): from 10 s (bands at 26 k-points) to 81 s (bands at 1,008 k-points) on 16 vCPUs (AMD EPYC), summing to 5.2 min.", "BoltzTraP2, band interpolation and Boltzmann transport, 5 runs (19 atoms): from 2 s (5 bands, 58 irreducible k-points) to 7 s (6 bands, 1,008 irreducible k-points) on 4 vCPUs (Intel Xeon), summing to 18 s.", "Together these used 85 vCPU-minutes."]}}